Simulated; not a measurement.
{"formula": "Fe13Zn3", "space_group": "Amm2", "property": "magnetocrystalline anisotropy and orbital moments", "method": {"name": "r²SCAN with spin–orbit coupling, in the projected form, by second variation, summed by tetrahedra, without the spins' canting", "program": "dft", "known_error": "On 20 ferromagnetic metals in our tests, given their measured structures and orders, it had the measured easy direction for 16 and the anisotropy constant within a factor of two for 10, but another order can reverse its sign. r²SCAN has no unique form for spins that can tilt. On 60 random magnets with small cells, in the DFT code but with smearing, older PAW data and coarser k-meshes, the spin–orbit part in its multicollinear form, which we trust less, differed from the projected form's by a median of 21%, and had the other sign for 6."}, "notes": ["The anisotropy is for 0 K, and includes the dipolar energy. We haven't tested the orbital moments against measurements.", "An element's sites are numbered as they come in the structure.", "The remaining notes are on the crystal's structure and ground state.", "r²SCAN puts the magnetic metals Cr, Fe and Co too low in energy beside many of their compounds, so one that has been made can seem unstable, most of all where that element is among its competing phases.", "r²SCAN can give a metal moments that are too large, or that the real one lacks, and can choose the wrong order."], "caution": "Some of these results are doubtful; see the notes after them.", "values": {"anisotropy_constant_MJ_per_m3": 0.035, "anisotropy_energy_meV_per_magnetic_atom": 0.0033, "easy_axis": "c", "hard_axis": "a", "direction_is_clear_of_the_k_point_error": false, "spin_magnetisation_T": 2.06, "orbital_moments_μB": {"spins along c": {"Fe1": 0.051, "Fe2": 0.05, "Fe3": 0.052, "Fe4": 0.05, "Fe5": 0.05, "Fe6": 0.051, "Fe7": 0.049, "Zn1": -0.002, "Zn2": -0.002}, "spins along b": {"Fe1": 0.049, "Fe2": 0.047, "Fe3": 0.047, "Fe4": 0.048, "Fe5": 0.051, "Fe6": 0.05, "Fe7": 0.05, "Zn1": -0.002, "Zn2": -0.002}}}, "structure": {"cell": {"a": 5.863, "b": 8.115, "c": 8.114}, "sites": [["Fe", "2a", 0, 0, -0.0056], ["Fe", "2a", 0, 0, 0.4908], ["Fe", "2b", 0.5, 0, 0], ["Fe", "4c", 0.2469, 0, 0.2452], ["Fe", "4d", 0, 0.2458, 0.2402], ["Fe", "4e", 0.5, 0.2431, 0.2437], ["Fe", "8f", 0.2472, 0.247, 0.9937], ["Zn", "2b", 0.5, 0, 0.4927], ["Zn", "4c", 0.251, 0, 0.7448]], "relaxed_in": "r²SCAN", "starting_structure": "a calculated one from the Alexandria database"}, "ground_state": {"method": "r²SCAN", "program": "dft", "energy_above_hull_meV_per_atom": 26, "magnetic_order": "ferromagnetic"}, "notes_on_the_results": {"notes": ["Spin–orbit coupling is added to the collinear state by second variation. In r²SCAN the spin moments within atomic spheres are Fe1 2.80, Fe2 2.74, Fe3 2.88, Fe4 2.77, Fe5 2.84, Fe6 2.78, Fe7 2.76, Zn1 −0.08, Zn2 −0.09 μB.", "The easiest direction comes out as c. Spins along b cost 0.0033 meV per magnetic atom more, and along a, the hardest, 0.0492. The barrier between the first two is K = 0.035 MJ/m³, to within about 0.027 from the k-points and how they are summed. K is too near its error, so which direction is easier isn't settled.", "In meV per magnetic atom, the energy along b less that along c is made of −0.0021 from spin–orbit coupling in second variation with smearing, −0.0004 from removing the smearing and +0.0058 from the dipolar fields between the atoms (without a sample's shape). Half the change in each element's spin–orbit energy is Fe +0.0000, Zn −0.0024. That splits what two elements cause together equally between them, and would add up to the first part if second order were exact.", "Orbital moments are means over a site's atoms, projected on orthogonalised (Löwdin) atomic orbitals, in second variation, and positive where parallel to the atom's spin.", "The anisotropy field 2|K|/M would be 0.043 T and the hardness 0.10, but no field, magnetic hardness or energy product is given as a value, since K's sign isn't settled.", "The dipolar part is summed over the spin density of the run without spin–orbit coupling. It leaves out each atom's field on itself, taking an atom to be all the points that lie nearest to it. With touching spheres as the atoms, it would be +0.0056 meV per magnetic atom, in place of +0.0058.", "In its projected form, r²SCAN sees the spin density only along the direction that is being tested, so a tilt of the spins away from that direction has no exchange field. Symmetry lets the spins cant when they lie along some of these directions. The projected form leaves out the energy of that canting, which can exceed the whole anisotropy, and reverse its sign.", "The finest k-mesh has 2,000 points. The directions' energies are summed on it by tetrahedra, which have no smearing but converge more slowly with the k-mesh. The density, the spin and orbital moments and the elements' shares have a Gaussian smearing of 0.1 eV. The PAW data and the cutoff, of 561 eV, are the defaults of the DFT code."]}, "run_times": {"this_property": ["r²SCAN single point (16 atoms, 250 k-points, spin-polarised): 90 s on 8 vCPUs (Intel Xeon).", "NumPy and SciPy, dipolar sum over the spin density: 10 s on 8 vCPUs (Intel Xeon).", "r²SCAN single point with force-theorem magnetic anisotropy, continued from the converged state (16 atoms, 250 k-points, 2,000-point k-mesh for the non-self-consistent bands, spin-polarised): 22 min on 8 vCPUs (Intel Xeon).", "Together these used 3.2 vCPU-hours."]}}